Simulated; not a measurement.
{"formula": "Ag2HgSnTe2Se2", "space_group": "Fmm2", "property": "Seebeck coefficient against doping and temperature", "of": {"carriers": "electrons"}, "method": {"name": "Boltzmann equation at a constant relaxation time, on r²SCAN's bands with spin–orbit coupling and without rVV10", "program": "The DFT code and BoltzTraP2 26.3.1", "known_error": "In our tests on six undoped semimetals at 300 K, it had the wrong sign in four, and missed the measured coefficients by 9 to 177 μV/K. In later tests with the DFT code on ScAs and WSi₂, whose bands overlap by over 1 eV, it had the right signs, and missed their small coefficients by up to 7 μV/K. In our tests on 18 doped crystals with gaps under 1 eV in r²SCAN, it missed 76 measured coefficients by 24 μV/K in the median, and nine in ten by under 100."}, "notes": ["BoltzTraP2 interpolated the bands from 415 k-points that symmetry leaves distinct, and misses further points near the edges by about 2 meV.", "Each mass is that of one parabolic band with as many electrons and the same conductivity or Seebeck coefficient. Those are of the electrons alone, and count the undoped crystal's own among them.", "The values without an axis are for grains of all orientations side by side.", "While one sign of carrier conducts, the coefficient depends on how the relaxation time changes with energy, and not on its length. The second set of values has scattering in proportion to the density of states, which in doped crystals missed measurements by more, nearly always falling short, and sometimes had the wrong sign. Among undoped semimetals it had the measured sign in CoSi, NbP, NbAs, TaAs and ScAs, but on r²SCAN's bands not in Fe₂VAl.", "Doping only moves the Fermi level in the static crystal's bands, which is crude at 10²¹ per cm³. Phonon drag and polarons are left out, and whether the crystal can be so doped or so heated isn't calculated.", "The remaining notes are on the crystal's structure and ground state.", "r²SCAN+rVV10 puts Cu's and Ag's filled d levels too high, so such a compound's gap is typically 0.6 to 1.1 eV too narrow, and can close."], "caution": "Some of these results are doubtful; see the notes after them.", "values": {"net_doping_per_cm3": [1e+18, 1e+19, 1e+20, 1e+21], "seebeck_coefficient_microvolt_per_K": {"300 K": [-43, -112, -45, null], "600 K": [-40, -71, -89, null], "900 K": [-40, -54, -110, null]}, "seebeck_coefficient_with_scattering_by_density_of_states_microvolt_per_K": {"300 K": [-75, -85, -14, null], "600 K": [-90, -88, -34, null], "900 K": [-85, -83, -51, null]}, "seebeck_coefficient_by_axis_microvolt_per_K": {"a": {"300 K": [13, -91, -46, null], "600 K": [24, -18, -88, null], "900 K": [28, 9, -96, null]}, "b": {"300 K": [-113, -126, -43, null], "600 K": [-134, -138, -88, null], "900 K": [-137, -139, -124, null]}, "c": {"300 K": [-84, -129, -46, null], "600 K": [-75, -99, -91, null], "900 K": [-82, -92, -116, null]}}, "conductivity_over_relaxation_time_1e18_per_ohm_m_s": {"300 K": [1.1, 1.7, 11, null], "600 K": [3.2, 3.5, 11, null], "900 K": [6.2, 6.4, 11, null]}, "conductivity_over_relaxation_time_by_axis_1e18_per_ohm_m_s": {"a": {"300 K": [1.7, 2.2, 14, null], "600 K": [4.8, 4.9, 13, null], "900 K": [9.4, 9.4, 14, null]}, "b": {"300 K": [0.86, 1.5, 9.6, null], "600 K": [2.3, 2.7, 9.2, null], "900 K": [4.4, 4.7, 9.3, null]}, "c": {"300 K": [0.77, 1.4, 9.7, null], "600 K": [2.5, 2.8, 9.3, null], "900 K": [4.9, 5.2, 9.5, null]}}, "undoped_seebeck_coefficient_microvolt_per_K": {"300 K": -27, "600 K": -36, "900 K": -38}, "undoped_seebeck_coefficient_with_scattering_by_density_of_states_microvolt_per_K": {"300 K": -71, "600 K": -90, "900 K": -85}, "undoped_seebeck_coefficient_by_axis_microvolt_per_K": {"a": {"300 K": 30, "600 K": 29, "900 K": 30}, "b": {"300 K": -106, "600 K": -133, "900 K": -137}, "c": {"300 K": -70, "600 K": -72, "900 K": -81}}, "undoped_conductivity_over_relaxation_time_1e18_per_ohm_m_s": {"300 K": 1.1, "600 K": 3.2, "900 K": 6.2}, "undoped_conductivity_over_relaxation_time_by_axis_1e18_per_ohm_m_s": {"a": {"300 K": 1.7, "600 K": 4.8, "900 K": 9.4}, "b": {"300 K": 0.82, "600 K": 2.3, "900 K": 4.3}, "c": {"300 K": 0.74, "600 K": 2.5, "900 K": 4.9}}, "undoped_carriers_of_each_sign_per_cm3": {"300 K": 4.6e+18, "600 K": 1.7e+19, "900 K": 4.1e+19}, "fermi_level_above_the_conduction_band_bottom_eV": {"300 K": [0.02, 0.05, 0.23, null], "600 K": [0.04, 0.06, 0.21, null], "900 K": [0.07, 0.08, 0.19, null]}, "conductivity_mass_in_electron_masses": {"300 K": [0.2, 0.2, 0.26, null], "600 K": [0.23, 0.23, 0.27, null], "900 K": [0.26, 0.26, 0.29, null]}, "seebeck_mass_in_electron_masses": {"300 K": [0.31, 0.31, 0.33, null], "600 K": [0.32, 0.32, 0.35, null], "900 K": [0.35, 0.35, 0.39, null]}, "highest_power_factor_over_relaxation_time_1e10_W_per_m_K2_s": {"300 K": 3.0, "600 K": 10, "900 K": 20}, "doping_at_that_power_factor_per_cm3": {"300 K": 2e+19, "600 K": 5e+20, "900 K": 5e+20}, "seebeck_coefficient_at_that_power_factor_microvolt_per_K": {"300 K": -96, "600 K": -53, "900 K": -78}, "with_a_coefficient_of_at_least_100_microvolt_per_K": {"highest_power_factor_over_relaxation_time_1e10_W_per_m_K2_s": {"300 K": 3.0, "600 K": 7.9, "900 K": 18}, "doping_at_that_power_factor_per_cm3": {"300 K": 2e+19, "600 K": 7e+19, "900 K": 2e+20}, "seebeck_coefficient_at_that_power_factor_microvolt_per_K": {"300 K": -101, "600 K": -100, "900 K": -100}}, "overlap_of_these_bands_eV": 0.01}, "structure": {"cell": {"a": 8.687, "b": 8.952, "c": 12.519}, "sites": [["Ag", "8b", 0.25, 0.25, 0], ["Hg", "4a", 0, 0, 0.2336], ["Sn", "4a", 0, 0, 0.7296], ["Te", "8c", 0, 0.2447, 0.8641], ["Se", "8d", 0.2409, 0, 0.6086]], "relaxed_in": "r²SCAN+rVV10", "starting_structure": "a calculated one from the Open Quantum Materials Database"}, "ground_state": {"method": "r²SCAN+rVV10", "program": "dft", "energy_above_hull_meV_per_atom": 47, "magnetic_order": "none"}, "notes_on_the_results": {"notes": ["The undoped crystal's own electrons and holes change the coefficient by 10 μV/K or more up to 10¹⁹ per cm³ at 300 K, up to 10¹⁹ at 600 K and up to 10²⁰ at 900 K, and the second set's often at heavier doping and lower temperature too. Those values hang on the overlap, and on giving electrons and holes the same relaxation time. r²SCAN can close a real gap. HSE06 gives these bands a gap of 0.12 eV.", "The bands have an overlap of 0.01 eV, against a gap or overlap of under 0.05 eV without spin–orbit coupling. A narrow gap or an overlap can change much with the method, and these results with it.", "Within 0.3 eV of their bottom, the conduction bands have minima at the zone-boundary point k = (1, 0, 0) (one valley) and at a point near k = (0.03, 0.03, 0.03) (one valley, in one spin–orbit branch, 0.02 eV higher). Here k is in the reciprocal axes of the conventional cell. Valleys with a barrier of under 15 meV between them count as one. Where the coupling parts the spins, a valley that is named for a point may lie beside it.", "If the real crystal has a gap, even HSE06 may leave it too narrow or closed, since the structure was relaxed without one, which can move the bonds that set it.", "The undoped values hang on the overlap, and the coefficient above all on the assumption that electrons and holes have the same relaxation time.", "A null Seebeck coefficient at one doping is where the Fermi level would lie over 0.5 eV beyond the overlap, which wasn't calculated.", "The highest power factor is sought among the dopings of 10¹⁷ to 10²¹ per cm³ that give the coefficient the carriers' own sign, and leave the Fermi level within 0.5 eV of the overlap. At 300, 600 and 900 K its coefficient is under 100 μV/K in size, so the carriers' own conduction of heat would leave a poor thermoelectric."]}, "run_times": {"this_property": ["r²SCAN single point, 2 runs (8 atoms): 11 s (45 k-points) and 42 s (400 k-points) on 4 vCPUs (AMD EPYC).", "r²SCAN single point with band energies, 2 runs (8 atoms, 200 k-points): 19 s (bands at 161 k-points) and 36 s (bands at 504 k-points) on 16 vCPUs (AMD EPYC).", "r²SCAN single point with band energies, 2 runs (8 atoms, 200 k-points): 28 s (bands at 12 k-points) and 28 s (bands at 14 k-points) on 4 vCPUs (AMD EPYC).", "r²SCAN+SOC single point with band energies, 4 runs (8 atoms, 245 k-points): from 33 s (bands at 33 k-points) to 89 s (bands at 194 k-points) on 16 vCPUs (AMD EPYC), summing to 4.1 min.", "BoltzTraP2, band interpolation and Boltzmann transport (8 atoms, 10 bands, 415 irreducible k-points): 12 s on 4 vCPUs (AMD EPYC).", "BoltzTraP2, band interpolation and search for valleys (8 atoms, 10 bands, 415 irreducible k-points): 9 s on 4 vCPUs (AMD EPYC).", "Together these used 89 vCPU-minutes."]}}